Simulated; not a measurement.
{"formula": "HfIrBi", "space_group": "F-43m", "property": "orbital make-up of the electronic states", "method": {"name": "r²SCAN, with Löwdin's projections of the states", "program": "our DFT code", "known_error": "In our tests on 61 crystals, our DFT code and VASP agreed within 0.05 eV on a centre and 1 point on a share nine times in ten, but another choice of orbitals often changes a share by 10 to 60% of itself, and typically moves a centre by 0.1 eV, or by 0.3 for an early metal's d and 0.7 for a metal's p."}, "notes": ["Our DFT code projects the states on free atoms' orbitals, made orthogonal by Löwdin's method, and our own script averages over energy, so counts and shares are approximate.", "A shell's centre is the mean energy of the middle 80% of its filled states, over all its element's atoms, and its marks are the means around their 10% and 90% points. Its count includes its share of the bonds, so a formally empty shell has one too.", "Energies are from the Fermi level, and states are counted down to −12 eV, or −17 for Hf 5d, Bi 6s and Bi 6p. A shell may have gaps between its marks, so its centre is a mean and needn't be a level. Weight in a distant band can pull a mark far out, and the centre too.", "Densities of states are of both spins, and are converged to about 5%, except beside narrow peaks and in dips. Those at the Fermi level are averaged over about 0.1 eV, so beside a steep edge they take in its tail.", "The rest of the states lies in shells that aren't named, such as most elements' outer s, or in no orbital, as between the atoms. Most metals' empty p shells aren't projected on, so their neighbours' counts and shares take in part of that weight.", "These states are calculated without spin–orbit coupling, which would split Bi 6p, Hf 5d and Ir 5d."], "caution": "The crystal's structure or ground state is in some doubt; see the notes after the results.", "structure": {"cell": {"a": 6.417}, "sites": [["Hf", "4a", 0, 0, 0], ["Ir", "4c", 0.25, 0.25, 0.25], ["Bi", "4b", 0.5, 0.5, 0.5]], "relaxed_in": "r²SCAN", "starting_structure": "a calculated one from the Alexandria database"}, "values": {"filled_shells": {"Hf 5d": {"electrons_per_atom": 2.9, "centre_eV": -2.43, "lower_mark_eV": -6.4, "upper_mark_eV": -0.5}, "Ir 5d": {"electrons_per_atom": 8.1, "centre_eV": -2.9, "lower_mark_eV": -4.5, "upper_mark_eV": -1.4}, "Bi 6s": {"electrons_per_atom": 1.6, "centre_eV": -11.78, "lower_mark_eV": -12.4, "upper_mark_eV": -7.6}, "Bi 6p": {"electrons_per_atom": 3.5, "centre_eV": -3.72, "lower_mark_eV": -5.9, "upper_mark_eV": -0.9}}, "states_at_the_fermi_level_per_eV_per_atom": 0.005, "mean_states_per_eV_per_atom_in_ranges_from_the_fermi_level": {"−1.5 to 0 eV": 0.7, "−0.3 to 0 eV": 0.11, "0 to 0.3 eV": 0.002, "0 to 1.5 eV": 0.041}, "shares_at_the_fermi_level_percent": {"Hf 5d": 81, "Bi 6p": 11, "Ir 5d": 2, "the rest": 6}, "states_at_the_fermi_level_per_eV_per_atom_of_its_element": {"Hf 5d": 0.012, "Ir 5d": 0.0, "Bi 6s": 0.0, "Bi 6p": 0.002}}, "ground_state": {"method": "r²SCAN", "program": "our DFT code", "energy_above_hull_meV_per_atom": 0, "magnetic_order": "none"}, "notes_on_the_results": {"notes": ["Within 1.5 eV of the Fermi level the density of states, per eV and atom and averaged over about 0.1 eV, is highest (1.27) at −0.95 eV. It stays above half of that from −1.53 to −0.48 eV, which reaches beyond those 1.5 eV. Within 1.5 eV of the Fermi level it is lowest (0.002) at +0.15 eV.", "The remaining notes are on the crystal's structure and ground state.", "The ground state's bands, in r²SCAN, touch or overlap only slightly, and that functional can close a real gap."]}, "run_times": {"this_property": ["Our DFT code, r²SCAN single point with density of states (3 atoms, 10×10×10 k-mesh, 18×18×18 k-mesh for the density of states): 16 s on 4 vCPUs (AMD EPYC)."]}}